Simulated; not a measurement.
{"formula": "Rh5Sn2Ge", "space_group": "Pbam", "property": "electric field gradients and quadrupole couplings", "method": {"name": "r²SCAN", "program": "dft", "known_error": "In our tests on 74 crystals, 83 quadrupole couplings of various elements lay typically 10% from the measured ones, and within 25% four times in five, though small ones can be far off."}, "notes": ["The gradients are for atoms at rest. Vzz is the tensor's principal value of largest size. A coupling is the size of eQVzz/h, for the isotope's tabulated quadrupole moment Q (Stone, IAEA, INDC(NDS)-0833, 2021). A site's number counts its element's sites in the structure's order.", "Spin–orbit coupling is left out, which can move the gradients at and beside Sn. In our tests it moved some heavy elements' by next to nothing, and Bi's in Bi₂Se₃ by over half."], "caution": "Some of these results are doubtful; see the notes after them.", "structure": {"cell": {"a": 5.579, "b": 10.625, "c": 4.13}, "sites": [["Rh", "2a", 0, 0, 0], ["Rh", "4g", 0.107, 0.2729, 0], ["Rh", "4h", 0.1707, 0.5991, 0.5], ["Sn", "4h", 0.1366, 0.8526, 0.5], ["Ge", "2c", 0, 0.5, 0]], "relaxed_in": "r²SCAN", "starting_structure": "a calculated one from the Alexandria database"}, "values": {"sites": {"Rh1": {"Vzz_1e21_V_per_m2": -4.78, "asymmetry": 0.21}, "Rh2": {"Vzz_1e21_V_per_m2": -4.99, "asymmetry": 0.36}, "Rh3": {"Vzz_1e21_V_per_m2": 3.85, "asymmetry": 0.79}, "Sn": {"Vzz_1e21_V_per_m2": 11.1, "asymmetry": 0.29}, "Ge": {"Vzz_1e21_V_per_m2": 9.11, "asymmetry": 0.42, "Vzz_axis": "at 63° to its shortest bond (to Rh)", "isotope": "73Ge", "quadrupole_coupling_size_MHz": 43.2, "highest_NQR_line_MHz": 7.09}}}, "ground_state": {"method": "r²SCAN", "program": "dft", "energy_above_hull_meV_per_atom": 0, "magnetic_order": "none"}, "notes_on_the_results": {"notes": ["By Löwdin's projections, Ge's p orbital along the axis of Vzz holds 0.86 electrons, and the two across it 0.96 each on average. These counts move charge from anions to cations, so they compare only between sites with like neighbours, and to about 0.03 electron. In our tests an imbalance of under 0.2 electron followed the gradient poorly.", "At Rh1, Rh2, Rh3 and Sn, a coarser mesh of k-points may change the gradient by up to a quarter, or by 0.04 × 10²¹ V/m² where it is small."]}, "run_times": {"this_property": ["r²SCAN single point with electric field gradients, 2 runs (16 atoms): 15 s (378 k-points) and 20 s (780 k-points) on 16 vCPUs (AMD EPYC).", "r²SCAN single point (16 atoms, 378 k-points): 27 s on 16 vCPUs (Intel Xeon).", "Together these used 17 vCPU-minutes."]}}